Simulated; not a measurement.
{"formula": "Pd7P3", "space_group": "R-3", "property": "relaxed structure and formation energy", "method": {"name": "r²SCAN", "program": "dft", "known_error": "On compounds other than oxides and halides in our tests, it missed measured formation enthalpies by 0.06 eV per atom and volumes by 1.6% on average. Its competing phases and elements may have used any of our builds. Put on one zero, their energies agreed within 0.13 meV per atom in nine of ten, but about one magnetic run in fifty ended in another state."}, "notes": ["A learned potential took the relaxation's first steps, and DFT finished it. No distortion of lower symmetry was looked for, except any that an order of spins or orbitals brings, so the crystal may be unstable against one.", "The hull is built from a list of measured and predicted phases of these elements, in the same method. Most of those were relaxed by a learned potential and then loosely by DFT, which in a few left the potential's cell as it was.", "In our tests the cohesive energies of 22 transition metals missed by 0.4 eV per atom on average, and a compound carries its elements' errors in proportion.", "The states at the Fermi level are averaged over about 0.1 eV.", "A label such as Pd1 counts that element's sites, in the structure's order.", "The formation energy is relative to fcc Pd (ferromagnetic in r²SCAN, unlike the real metal; the moments lower that metal by about 10 meV per Pd atom) and black P (measured enthalpies usually start from red P or else from white P, which lies higher).", "Our list of phases has no other structure of this formula, so none was compared."], "structure": {"cell": {"a": 11.984, "c": 7.126}, "sites": [["Pd", "6c", 0, 0, 0.1989], ["Pd", "18f", 0.0307, 0.2364, 0.3818], ["Pd", "18f", 0.072, 0.5736, 0.6516], ["P", "18f", 0.0089, 0.1931, 0.7177]], "relaxed_in": "r²SCAN", "before_relaxation": {"source": "a calculated one from the Materials Project", "space_group": "R3", "cell": {"a": 12.1, "c": 7.168}, "sites": [["Pd", "3a", 0, 0, 0], ["Pd", "3a", 0, 0, 0.3965], ["Pd", "9b", 0.028, 0.7969, 0.5804], ["Pd", "9b", 0.0743, 0.5011, 0.8526], ["Pd", "9b", 0.1268, 0.4272, 0.4866], ["Pd", "9b", 0.1648, 0.762, 0.8786], ["P", "9b", 0.0077, 0.8155, 0.9168], ["P", "9b", 0.1511, 0.4726, 0.1507]]}}, "values": {"formation_energy_eV_per_atom": -0.503, "energy_above_hull_meV_per_atom": 5, "cohesive_energy_eV_per_atom": 4.39, "band_gap_eV": 0.0, "states_at_fermi_level_per_eV_per_atom": 0.35, "unenhanced_sommerfeld_coefficient_mJ_per_K2_per_mol_of_atoms": 0.82, "density_g_per_cm3": 9.42, "volume_Å3_per_atom": 14.77, "magnetic_order": "none", "dimensions_of_bonding": 3, "is_polar": false, "nearest_neighbours_Å": {"Pd–P": 2.3}, "neighbours": {"Pd1": "3 P at 2.34 Å and 7 Pd (1 at 2.83, 3 at 2.97 and 3 at 3.05 Å)", "Pd2": "4 P at 2.43 to 2.75 Å and 9 Pd at 2.83 to 3.21 Å", "Pd3": "3 P (1 at 2.30, 1 at 2.39 and 1 at 2.53 Å) and 10 Pd at 2.76 to 3.21 Å", "P": "8 Pd at 2.30 to 2.75 Å"}, "lowest_mixture_of_other_formulas": [{"formula": "Pd3P", "space_group": "Pnma", "share_of_atoms": 0.88, "formation_energy_eV_per_atom": -0.509, "structure_is_from": "the Materials Project"}, {"formula": "PdP2", "space_group": "C2/c", "share_of_atoms": 0.12, "formation_energy_eV_per_atom": -0.497, "structure_is_from": "the Materials Project"}], "energy_above_that_mixture_meV_per_atom": 5}, "measured": ["Measured: band gap 0 eV (rhombohedral, a metal, no gap).", "Measured on Pd7P3 (rhombohedral, R3): density 9.53 g/cm³ (X-ray density, X-ray diffraction).", "Measured on P3Pd7 (R3): volume 14.60 Å³/atom (diffraction)."], "notes_on_the_results": {"notes": ["The crystal's relaxation began in space group R3 with 20 atoms in the primitive cell, and ended within 0.03 Å of the higher symmetry of space group R-3.", "Through its 3 P, Pd1 shares edges with 3 Pd, and corners with 15 Pd (Pd–P–Pd 77 to 142°). Through its 4 P, Pd2 shares edges with 5 Pd, and corners with 18 Pd (Pd–P–Pd 67 to 153°). Through its 3 P, Pd3 shares edges with 2 Pd, and corners with 17 Pd (Pd–P–Pd 67 to 153°).", "The relaxed crystal is itself among the listed phases, one from the Materials Project, and the Materials Project or the COD lists a sample in that entry's space group, which needn't be the relaxed crystal's.", "No lower state came from starting with parallel spins."]}, "run_times": {"relaxation_and_ground_state": ["The learned potential PET-MAD, first guess at the structure, which DFT may not use (20 atoms): 10 s on 4 vCPUs (AMD EPYC).", "r²SCAN single point, 2 runs (20 atoms): 26 s (5×5×5 k-mesh, light settings) and 27 s (32 k-points, spin-polarised) on 4 vCPUs (AMD EPYC).", "r²SCAN single point, 2 runs (20 atoms, 5×5×5 k-mesh, spin-polarised, light settings): 20 s each on 16 vCPUs (AMD EPYC).", "r²SCAN relaxation, 2 runs (20 atoms): 29 s (135 k-points, 7 steps) and 43 s (7×7×7 k-mesh, 3 steps) on 16 vCPUs (AMD EPYC).", "r²SCAN single point with band energies (20 atoms, 175 k-points, bands at 149 k-points): 46 s on 16 vCPUs (AMD EPYC).", "Together these used 46 vCPU-minutes."]}}